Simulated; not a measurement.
{"formula": "BaBi2F12", "space_group": "P1", "property": "band gap under pressure", "method": {"name": "r²SCAN+rVV10, from cells of slightly less and more volume with the shape and atoms relaxed, at 0 K", "program": "dft", "known_error": "In our tests of r²SCAN on nine mostly stiff crystals without moments, the gap's dE/d ln V was on average 1.0 eV from the measured one and its dE/dP 7 meV per GPa, though a soft crystal's error per GPa can be many times that."}, "notes": ["Its molecules, chains or layers are only weakly bound to one another, so the modulus, and any slope per GPa, is rough.", "The slopes leave out spin–orbit coupling, which can change them.", "The remaining notes are on the crystal's structure and ground state.", "The gap of a halide in r²SCAN+rVV10 is typically 25 to 35% too narrow, by our tests."], "caution": "Some of these results are doubtful; see the notes after them.", "values": {"gap_slope_with_pressure_meV_per_GPa": -2.6, "gap_slope_with_log_volume_eV": 0.06, "least_direct_gap_slope_with_log_volume_eV": -0.27, "hydrostatic_bulk_modulus_GPa": 21.5}, "structure": {"cell": {"a": 5.146, "b": 5.701, "c": 9.095, "alpha": 96.28, "beta": 106.34, "gamma": 111.84}, "sites": [["Ba", "1a", 0, 0, 0], ["Bi", "1a", 0.1067, 0.4626, 0.6428], ["Bi", "1a", 0.4052, 0.6824, 0.2594], ["F", "1a", 0.0565, 0.5324, 0.0448], ["F", "1a", -0.0374, 0.7095, 0.7344], ["F", "1a", 0.1571, 0.3484, 0.299], ["F", "1a", 0.1838, 0.8957, 0.2893], ["F", "1a", 0.3108, 0.242, 0.6054], ["F", "1a", 0.3335, 0.7332, 0.5474], ["F", "1a", 0.4583, 0.6444, 0.8506], ["F", "1a", 0.5497, 0.4571, 0.1471], ["F", "1a", 0.5759, -0.0472, 0.1396], ["F", "1a", 0.7801, 0.8366, 0.4402], ["F", "1a", 0.7436, 0.3163, 0.4512], ["F", "1a", 0.9037, 0.206, 0.7565]], "relaxed_in": "r²SCAN+rVV10", "starting_structure": "a guess, made by putting other elements into another crystal's structure, and relaxing or resizing it with learned potentials"}, "ground_state": {"method": "r²SCAN+rVV10", "program": "dft", "energy_above_hull_meV_per_atom": 38, "band_gap_eV": 3.16, "band_gap_with_spin_orbit_eV": 3.19, "magnetic_order": "none"}, "notes_on_the_results": {"notes": ["With 2% less and more volume (steps of 0.02 in ln V), and the shape and atoms relaxed, the pressure changes by +0.47 and −0.39 GPa, which is a bulk modulus of 21.5 GPa. Each 1% of volume changes a by 0.51%, b by 0.27% and c by 0.24%, and the angles too.", "The r²SCAN+rVV10 gap changes by −4 meV when squeezed and by −2 meV when stretched, so dE/d ln V is 0.06 eV and dE/dP is −2.6 meV per GPa. The two sides differ, so that slope is rough.", "The least direct gap changes by +4 meV when squeezed and by −7 meV when stretched, so its dE/d ln V is −0.27 eV and its dE/dP is 12.7 meV per GPa.", "A slope of under 1 eV in the volume is within the method's error, so even its sign is unsure.", "The remaining notes are on the crystal's structure and ground state.", "The crystal's relaxation moved far from the starting structure.", "The crystal lies 38 meV per atom above another structure of this formula, one built by analogy with a form of AgBi₂F₁₂, in space group P-1."]}, "run_times": {"this_property": ["r²SCAN+rVV10 relaxation in a fixed cell, 11 runs (15 atoms, 168 k-points): from 21 s (1 step) to 53 s (6 steps) on 16 vCPUs (AMD EPYC), summing to 6.7 min.", "r²SCAN+rVV10 single point with band energies, 3 runs (15 atoms, 48 k-points, bands at 95 k-points): 14 to 21 s each on 16 vCPUs (AMD EPYC), summing to 51 s.", "Together these used 2.0 vCPU-hours."]}}